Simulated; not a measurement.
{"series": "Capture at the (-1/-2) level of H_i in SiGe, ordered as zinc blende (the real alloy is random), alone and with a neighbouring defect", "what_changes": "the neighbour", "about": "These values are gathered from the members' own records, and the series may have further members that aren't given here. A pair of members is compared in the methods that have both. The methods disagree on it if two put it in opposite orders, each by more than any stated margin, and it's otherwise too close to tell if one is within that margin. Signs are counted likewise. A percentage is null where the mean size is within the margin. Agreement between methods doesn't show that they're right.", "quantities": [{"quantity": "the level above the valence band, in eV", "methods_and_checks": ["DFT, in supercells of 120 to 224 sites, with the screened hybrid HSE06, r²SCAN with 1/ε∞ of exact exchange (DD-r²SCAN), the middle-range hybrid HISS and plain r²SCAN. Each has its own band edges and its own curves, along the line between the two charges' minima. A small v is a vacancy. HSE06's levels passed their lab check, missing 55 measured ones, mostly in Si, Ge and GaN, by 0.13 eV on average (10% of the gap), while HISS's and r²SCAN's failed it. HSE06's differences within a host missed by 0.14 eV, nearly their own mean size, its only three in oxides were about 0.4 eV too shallow, and no gate oxide or silicon nitride was checked."], "members": [{"member": "v_Ge–H_i", "note": "Its own record has further notes. The search for starts, in HSE06 or r²SCAN, met a state well under its own lowest v_Ge–H_i(-1), at this charge or another, in which the host had rearranged further or another defect had formed. That state wasn't taken as a start. The search for starts, in HSE06 or r²SCAN, met a state well under its own lowest v_Ge–H_i(-2), at this charge or another, in which the host had rearranged further or another defect had formed. That state wasn't taken as a start.", "HSE06": 0.98, "DD-r²SCAN": 0.93, "HISS": 1.11, "r²SCAN": 0.76}, {"member": "v_Si–H_i", "note": "Its own record has further notes.", "HSE06": 0.86, "DD-r²SCAN": 0.86, "HISS": 1.14, "r²SCAN": 0.66}], "agreement": {"margin": 0.03, "all methods": {"on_each_member's_sign": {"agree": 2, "disagree": 0}, "on_each_pair's_order": {"agree": 0, "disagree": 0, "too_close_to_tell": 1}}, "DD-r²SCAN against HSE06": {"on_each_member's_sign": {"agree": 2, "disagree": 0}, "on_each_pair's_order": {"agree": 1, "disagree": 0}, "mean_difference": -0.025, "mean_absolute_difference_as_percent_of_the_mean_size": 2.7, "mean_absolute_difference_in_changes_between_members_as_percent_of_their_mean_size": 41.7}, "HISS against HSE06": {"on_each_member's_sign": {"agree": 2, "disagree": 0}, "on_each_pair's_order": {"agree": 0, "disagree": 0, "too_close_to_tell": 1}, "mean_difference": 0.205, "mean_absolute_difference_as_percent_of_the_mean_size": 22.3, "mean_absolute_difference_in_changes_between_members_as_percent_of_their_mean_size": 125.0}, "r²SCAN against HSE06": {"on_each_member's_sign": {"agree": 2, "disagree": 0}, "on_each_pair's_order": {"agree": 1, "disagree": 0}, "mean_difference": -0.21, "mean_absolute_difference_as_percent_of_the_mean_size": 22.8, "mean_absolute_difference_in_changes_between_members_as_percent_of_their_mean_size": 16.7}}}, {"quantity": "the mean of the two charges' relaxation energies, in eV", "methods_and_checks": ["DFT, in supercells of 120 to 224 sites, with the screened hybrid HSE06, r²SCAN with 1/ε∞ of exact exchange (DD-r²SCAN), the middle-range hybrid HISS and plain r²SCAN. Each has its own band edges and its own curves, along the line between the two charges' minima. A small v is a vacancy. These missed their lab check: 20 in HSE06, mostly in GaN, were too large by 0.17 eV on average (53% of their mean), as an offset and not a factor, though changes within a host were good to 28%."], "members": [{"member": "v_Ge–H_i", "note": "Its own record has further notes.", "HSE06": 0.16, "DD-r²SCAN": 0.16, "HISS": 0.23, "r²SCAN": 0.13}, {"member": "v_Si–H_i", "note": "Its own record has further notes.", "HSE06": 0.16, "DD-r²SCAN": 0.15, "HISS": 0.18, "r²SCAN": 0.11}], "agreement": {"margin": 0.03, "all methods": {"on_each_member's_sign": {"agree": 2, "disagree": 0}, "on_each_pair's_order": {"agree": 0, "disagree": 0, "too_close_to_tell": 1}}, "DD-r²SCAN against HSE06": {"on_each_member's_sign": {"agree": 2, "disagree": 0}, "on_each_pair's_order": {"agree": 0, "disagree": 0, "too_close_to_tell": 1}, "mean_difference": -0.005, "mean_absolute_difference_as_percent_of_the_mean_size": 3.1, "mean_absolute_difference_in_changes_between_members_as_percent_of_their_mean_size": null}, "HISS against HSE06": {"on_each_member's_sign": {"agree": 2, "disagree": 0}, "on_each_pair's_order": {"agree": 0, "disagree": 0, "too_close_to_tell": 1}, "mean_difference": 0.045, "mean_absolute_difference_as_percent_of_the_mean_size": 28.1, "mean_absolute_difference_in_changes_between_members_as_percent_of_their_mean_size": null}, "r²SCAN against HSE06": {"on_each_member's_sign": {"agree": 2, "disagree": 0}, "on_each_pair's_order": {"agree": 0, "disagree": 0, "too_close_to_tell": 1}, "mean_difference": -0.04, "mean_absolute_difference_as_percent_of_the_mean_size": 25.0, "mean_absolute_difference_in_changes_between_members_as_percent_of_their_mean_size": null}}}, {"quantity": "the classical barrier to capturing an electron, in eV, where the level is in the gap and the curves give one under 2.5", "methods_and_checks": ["DFT, in supercells of 120 to 224 sites, with the screened hybrid HSE06, r²SCAN with 1/ε∞ of exact exchange (DD-r²SCAN), the middle-range hybrid HISS and plain r²SCAN. Each has its own band edges and its own curves, along the line between the two charges' minima. A small v is a vacancy. These missed their lab check: half of 16 in HSE06 were 0.12 to 2.3 eV where the measured activation energy is under 0.09, so a high one doesn't show that the real capture is slow."], "members": [{"member": "v_Ge–H_i", "note": "Its own record has further notes.", "HSE06": 0.0, "DD-r²SCAN": 0.0, "HISS": 0.0, "r²SCAN": 0.03}, {"member": "v_Si–H_i", "note": "Its own record has further notes. HSE06's, DD-r²SCAN's and HISS's rest on an extended curve.", "HSE06": 0.02, "DD-r²SCAN": 0.02, "HISS": 0.0, "r²SCAN": 0.0}], "agreement": {"margin": 0.03, "all methods": {"on_each_member's_sign": {"agree": 0, "disagree": 0, "too_close_to_tell": 2}, "on_each_pair's_order": {"agree": 0, "disagree": 0, "too_close_to_tell": 1}}, "DD-r²SCAN against HSE06": {"on_each_member's_sign": {"agree": 0, "disagree": 0, "too_close_to_tell": 2}, "on_each_pair's_order": {"agree": 0, "disagree": 0, "too_close_to_tell": 1}, "mean_difference": 0.0, "mean_absolute_difference_as_percent_of_the_mean_size": null, "mean_absolute_difference_in_changes_between_members_as_percent_of_their_mean_size": null}, "HISS against HSE06": {"on_each_member's_sign": {"agree": 0, "disagree": 0, "too_close_to_tell": 2}, "on_each_pair's_order": {"agree": 0, "disagree": 0, "too_close_to_tell": 1}, "mean_difference": -0.01, "mean_absolute_difference_as_percent_of_the_mean_size": null, "mean_absolute_difference_in_changes_between_members_as_percent_of_their_mean_size": null}, "r²SCAN against HSE06": {"on_each_member's_sign": {"agree": 0, "disagree": 0, "too_close_to_tell": 2}, "on_each_pair's_order": {"agree": 0, "disagree": 0, "too_close_to_tell": 1}, "mean_difference": 0.005, "mean_absolute_difference_as_percent_of_the_mean_size": null, "mean_absolute_difference_in_changes_between_members_as_percent_of_their_mean_size": null}}}, {"quantity": "the classical barrier to capturing a hole, in eV, where the level is in the gap and the curves give one under 2.5", "methods_and_checks": ["DFT, in supercells of 120 to 224 sites, with the screened hybrid HSE06, r²SCAN with 1/ε∞ of exact exchange (DD-r²SCAN), the middle-range hybrid HISS and plain r²SCAN. Each has its own band edges and its own curves, along the line between the two charges' minima. A small v is a vacancy. These missed their lab check: half of 16 in HSE06 were 0.12 to 2.3 eV where the measured activation energy is under 0.09, so a high one doesn't show that the real capture is slow."], "members": [{"member": "v_Ge–H_i", "note": "Its own record has further notes. HSE06's, DD-r²SCAN's and r²SCAN's rest on an extended curve."}, {"member": "v_Si–H_i", "note": "Its own record has further notes. HSE06's, DD-r²SCAN's, HISS's and r²SCAN's rest on an extended curve."}]}]}